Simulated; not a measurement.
{"formula": "SrPd2SbAs", "space_group": "P4/nmm", "property": "orbital make-up of the electronic states", "method": {"name": "r²SCAN, with Löwdin's projections of the states", "program": "our DFT code", "known_error": "In our tests on 61 crystals, our DFT code and VASP agreed within 0.05 eV on a centre and 1 point on a share nine times in ten, but another choice of orbitals often changes a share by 10 to 60% of itself, and typically moves a centre by 0.1 eV, or by 0.3 for an early metal's d and 0.7 for a metal's p."}, "notes": ["Our DFT code projects the states on free atoms' orbitals, made orthogonal by Löwdin's method, and our own script averages over energy, so counts and shares are approximate.", "A shell's centre is the mean energy of the middle 80% of its filled states, over all its element's atoms, and its marks are the means around their 10% and 90% points. Its count includes its share of the bonds, so a formally empty shell has one too.", "Energies are from the Fermi level, and states are counted down to −12 eV, or −17 for Sb 5s, Sb 5p, As 4s and As 4p. A shell may have gaps between its marks, so its centre is a mean and needn't be a level. Weight in a distant band can pull a mark far out, and the centre too.", "Densities of states are of both spins, and are converged to about 5%, except beside narrow peaks and in dips. Those at the Fermi level are averaged over about 0.1 eV, so beside a steep edge they take in its tail.", "The rest of the states lies in shells that aren't named, such as most elements' outer s, or in no orbital, as between the atoms. Most metals' empty p shells aren't projected on, so their neighbours' counts and shares take in part of that weight.", "The empty d shell of Sr is projected on for the shares, and not for the counts.", "The d shell of Sr is wide enough to take in part of the neighbours' states, so its weight at the Fermi level can be too high.", "These states are calculated without spin–orbit coupling, which would split Sb 5p."], "structure": {"origin_choice": 2, "cell": {"a": 4.596, "c": 10.307}, "sites": [["Sr", "2c", 0.25, 0.25, 0.2622], ["Pd", "2a", 0.75, 0.25, 0], ["Pd", "2c", 0.25, 0.25, 0.6075], ["Sb", "2c", 0.25, 0.25, 0.8653], ["As", "2b", 0.75, 0.25, 0.5]], "relaxed_in": "r²SCAN", "starting_structure": "a calculated one from the Open Quantum Materials Database"}, "values": {"filled_shells": {"Pd 4d": {"electrons_per_atom": 9.3, "centre_eV": -3.31, "lower_mark_eV": -4.9, "upper_mark_eV": -1.6}, "Sb 5s": {"electrons_per_atom": 1.6, "centre_eV": -9.79, "lower_mark_eV": -10.5, "upper_mark_eV": -4.7}, "Sb 5p": {"electrons_per_atom": 3.8, "centre_eV": -3.16, "lower_mark_eV": -5.0, "upper_mark_eV": -0.5}, "As 4s": {"electrons_per_atom": 1.8, "centre_eV": -11.0, "lower_mark_eV": -12.4, "upper_mark_eV": -4.2}, "As 4p": {"electrons_per_atom": 3.8, "centre_eV": -3.37, "lower_mark_eV": -5.7, "upper_mark_eV": -0.7}}, "states_at_the_fermi_level_per_eV_per_atom": 0.44, "mean_states_per_eV_per_atom_in_ranges_from_the_fermi_level": {"−1.5 to 0 eV": 0.57, "−0.3 to 0 eV": 0.54, "0 to 0.3 eV": 0.34, "0 to 1.5 eV": 0.35}, "shares_at_the_fermi_level_percent": {"Pd 4d": 29, "Sb 5p": 26, "As 4p": 20, "Sr 4d": 15, "As 4s": 3, "Sb 5s": 1, "the rest": 6}, "states_at_the_fermi_level_per_eV_per_atom_of_its_element": {"Sr 4d": 0.33, "Pd 4d": 0.32, "Sb 5s": 0.026, "Sb 5p": 0.57, "As 4s": 0.061, "As 4p": 0.45}}, "ground_state": {"method": "r²SCAN", "program": "our DFT code", "energy_above_hull_meV_per_atom": 0, "magnetic_order": "none"}, "notes_on_the_results": {"notes": ["Within 1.5 eV of the Fermi level the density of states, per eV and atom and averaged over about 0.1 eV, is highest (0.76) at −1.00 eV. Within 1.5 eV of the Fermi level it is lowest (0.27) at the upper end of that range."]}, "run_times": {"this_property": ["Our DFT code, r²SCAN single point with density of states, 2 runs (10 atoms, 256 k-points, 1,372-point k-mesh for the density of states): 20 to 21 s each on 16 vCPUs (AMD EPYC).", "Of these, the runs added for the analysis of the shells (methods run: r²SCAN) used 5.3 vCPU-minutes.", "Of these, the runs added for the analysis of the Fermi level (methods run: r²SCAN) used 5.6 vCPU-minutes.", "A calculation may also rest on runs that weren't added for it."]}}